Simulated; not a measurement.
{"formula": "MgCr2Se4", "space_group": "Fd-3m", "property": "magnetic ordering temperature, exchange couplings and magnons", "method": {"name": "r²SCAN fit to collinear orders' energies, with a classical Monte Carlo", "program": "The DFT code and UppASD 6.0.2", "known_error": "On insulators in our tests, it came within a quarter of the measured ordering temperature for 8 of 17, and was mostly too high."}, "notes": ["The couplings are from the energies of collinear orders, with the relaxed crystal held. 10 runs were made, in cells of up to 28 atoms. The k-meshes have 25 to 27 points.", "The magnons are from linear spin-wave theory without anisotropy.", "The Curie–Weiss temperature is much rougher than an ordering temperature, and can have the wrong sign where couplings compete.", "A coupling's neighbours are the number of such pairs that an atom of its first site has, on average.", "With the same couplings, quantum spins S would have mean-field and Curie–Weiss temperatures (S + 1)/S times as large as these classical ones.", "For Cr, Mn, Fe and Ni, r²SCAN's couplings are about 1.2 to 2.2 times too strong (judging by Alaei et al., arXiv:2504.15764). Classical spins order too low, which partly hides that in the temperature.", "The remaining notes are on the crystal's structure and ground state.", "r²SCAN can choose the wrong magnetic order, or give one to a crystal that really has none."], "caution": "The crystal's structure or ground state is in some doubt; see the notes after the results.", "values": {"curie_temperature_K": 146, "mean_field_temperature_K": 262, "curie_weiss_temperature_K": 262, "model_keeps_the_order": true, "magnon_bandwidth_meV": 71, "spin_wave_stiffness_meV_Å2": 60, "exchange_stiffness_pJ_per_m": 0.94, "mean_spins_with_what_they_induce_μB": {"Cr": 3.0}, "chief_couplings": [{"pair": "Cr–Cr", "distance_Å": 3.79, "neighbours": 6, "J_meV": 12.8}, {"pair": "Cr–Cr", "distance_Å": 6.56, "neighbours": 12, "J_meV": 0.22}, {"pair": "Cr–Cr", "distance_Å": 7.58, "neighbours": 6, "J_meV": -1.6}, {"pair": "Cr–Cr", "distance_Å": 7.58, "neighbours": 6, "J_meV": -0.4}]}, "structure": {"origin_choice": 2, "cell": {"a": 10.717}, "sites": [["Mg", "8a", 0.125, 0.125, 0.125], ["Cr", "16d", 0.5, 0.5, 0.5], ["Se", "32e", 0.2623, 0.2623, 0.2623]], "relaxed_in": "r²SCAN", "starting_structure": "a calculated one from the Materials Project"}, "ground_state": {"method": "r²SCAN", "program": "dft", "energy_above_hull_meV_per_atom": 0, "magnetic_order": "ferromagnetic"}, "notes_on_the_results": {"notes": ["They are fitted to E = −Σ J e·e over pairs of unit vectors, so a positive J favours parallel spins. There are 4 couplings, out to 7.6 Å, which take in those of longer bonds. The fit misses the energies by 0.41 meV per spin, where those energies span 53 meV per spin.", "All of one atom's couplings add up to: Cr +67.7 meV.", "In the model this order is stable against every small turn, so no spiral, canting or other order lies lower.", "The remaining notes are on the crystal's structure and ground state.", "Without a U, the gap in r²SCAN of a compound with moments on an open d shell can be several times too narrow."]}, "run_times": {"this_property": ["r²SCAN single point, 8 runs (spin-polarised): from 11 s (14 atoms, 3×3×3 k-mesh) to 42 s (28 atoms, 3×3×3 k-mesh) on 4 vCPUs (AMD EPYC), summing to 3.1 min.", "r²SCAN single point, 2 runs (28 atoms, 25 k-points, spin-polarised): 18 s each on 16 vCPUs (AMD EPYC).", "UppASD, classical Heisenberg Monte Carlo temperature scan with the model's ground state and spin waves (4 spins and 60 couplings per cell, supercells of some thousands of spins): 16 s on 16 vCPUs (Intel Xeon).", "Together these used 26 vCPU-minutes."]}}